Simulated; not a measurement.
{"formula": "CoCrO4·H2O", "space_group": "C2/c", "property": "altermagnetism and spin splitting", "method": {"name": "r²SCAN+U (U = 2.3 eV on Co and 1 eV on Cr)", "program": "dft", "known_error": "Its classing of a given order agreed with a second analysis for all 137 antiferromagnets in our tests, and r²SCAN overstated the largest splitting by 40% in the one metal that we set against photoemission (Yang et al., arXiv:2405.12575)."}, "notes": ["These values belong to the calculated collinear order, which may well not be the real one, and another order would have others.", "In the calculated order, spins are opposed in all of the Co–Co pairs at 3.87 Å and in none at 5.36 Å. The real crystal's pattern can be another.", "The remaining notes are on the crystal's structure and ground state.", "In our tests on oxides, the gap in r²SCAN with a U missed measured ones by 0.5 eV on average, and was about as often too wide as too narrow.", "r²SCAN+U can choose the wrong magnetic order, or give one to a crystal that really has none."], "structure": {"cell": {"a": 7.005, "b": 8.125, "c": 7.745, "beta": 117.97}, "sites": [["Co", "4a", 0, 0, 0], ["Cr", "4e", 0, 0.332, 0.25], ["O", "4e", 0, 0.869, 0.25], ["O", "8f", 0.1107, 0.2149, 0.1462], ["O", "8f", 0.1895, 0.4461, 0.4152], ["H", "8f", 0.1279, 0.2033, 0.7996]], "relaxed_in": "r²SCAN+U (U = 2.3 eV on Co and 1 eV on Cr)", "starting_structure": "a calculated one from the Open Quantum Materials Database"}, "values": {"is_altermagnet": true, "largest_spin_moment_within_a_sphere_μB": 2.55, "wave_type": "d", "mean_splitting_in_the_top_1_eV_of_filled_states_eV": 0.098, "mean_splitting_in_the_bottom_1_eV_of_empty_states_eV": 0.078, "largest_splitting_in_those_filled_states_eV": 0.483, "is_clearly_below_other_sorts_of_order": null, "best_other_order_less_best_altermagnet_meV_per_magnetic_atom": 1.7}, "ground_state": {"method": "r²SCAN+U", "program": "dft", "energy_above_hull_meV_per_atom": 0, "magnetic_order": "antiferromagnetic"}, "notes_on_the_results": {"notes": ["It is an altermagnet, of d-wave type. No translation or inversion takes one spin's atoms to the other's, but a twofold rotation does. So the two spins' bands are split, with a sign that changes across two surfaces through Γ. Of the orders that were searched, the best that isn't an altermagnet lies 1.7 meV per Co higher. That compares the best order of each sort on the structure and k-points of the search's rougher runs, and so leaves out what each gains by relaxing. An order that alternates from cell to cell is no altermagnet. For each of the 5 distinct ways to double the cell, the one that is most like this order was also run, with no atom moved from this order's own relaxed structure. The lowest of those, which alternates across the (110) planes, lies 1.8 meV per Co higher. The energy that is given for the best other order counts the lowest of the doubled cells too.", "The splittings leave out spin–orbit coupling, and are between each band and the same band of the other spin at its k-point. A mean splitting is over a mesh of 1,009 k-points that is skewed to keep off the planes where symmetry allows no splitting. The largest splitting found in the top 1 eV of the filled states is 0.48 eV, between −0.76 and −0.28 eV from the valence top, at the zone-boundary point k = (0.5, 0.5, 0). Bands are paired in order of energy, which understates a splitting where they cross. Here k is in the reciprocal axes of the conventional cell."]}, "run_times": {"this_property": ["r²SCAN+U single point with band energies (18 atoms, 243 k-points, bands at 504 k-points, spin-polarised): 56 s on 16 vCPUs (Intel Xeon).", "r²SCAN+U single point, 6 runs (spin-polarised): from 20 s (18 atoms, 128 k-points) to 1.9 min (36 atoms, 64 k-points) on 16 vCPUs (Intel Xeon), summing to 7.1 min.", "Together these used 2.2 vCPU-hours."]}}